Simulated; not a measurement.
{"material": "amorphous Sb₄₀Ga₂₄Te₂₆Se₁₀", "family": "selector and phase-change alloys", "design": {"base": "Sb", "second": "Se", "second_percent": 10, "third": "Te", "third_percent": 26, "fourth": "Ga", "fourth_percent": 24}, "nominal_atomic_percent": {"Ga": 24.0, "Sb": 40.0, "Se": 10.0, "Te": 26.0}, "method": "One cell of this glass, which learned potentials quenched from the melt and DFT then relaxed. One cell's values scatter about the glass's. The melts were cooled under a load, which was chosen to bring six trial glasses near their measured densities. So fast a quench leaves more disorder than a real glass has, and the composition may really crystallise or unmix. VASP then calculated the cells in r²SCAN+rVV10 at one k-point, without spin. A cell counts as relaxed if no force is over 0.15 eV/Å. A learned potential proposes how the ions follow a strain or a field, and directions in which it slides are pinned. That can leave one cell's modulus a fifth too high. The moduli are Voigt's averages, an upper bound. Neighbours are counted within 0.4 Å of the sum of their covalent radii but not across four-membered rings, and their means are over the atoms. The mean bond length averages each kind of bond's median. The formation energy is from the elements' crystals and molecules, whose runs had their own cutoff and k-meshes, with no correction. The electrons' responses are plain r²SCAN's. The spectrum is of independent electrons on a finer mesh, with the empty bands raised by HSE06's shift. Tauc's line is fitted where α is 100,000 to 400,000 per cm. The index is at 1550 nm, from that spectrum alone. The index leaves out the defects' absorption, below the Tauc gap or under 0.25 eV in r²SCAN. A nearly gapless cell's index can be a fifth from the others'.", "check_against_measurements": {"summary": "Against measurements on chalcogenide films and glasses, this method's mean error, and its root-mean-square error in a change, were: density 3% low and 4% (32 cases, and 1 with no value); Young's modulus 14% low and 20% (32 cases); index 7% high and 11% (18 cases); dielectric constant κ 4% high and 24% (8 cases, and 2 with no value); Tauc gap 22% low and 29% (27 cases). Over amorphous materials of all sorts, they were 1% high and 2% for 50 bond lengths, and 1% high and 13% for 53 coordination numbers. Between like materials the Tauc gap did no better than predicting no change. There were too few cases to judge dielectric constant κ. No formation energy or thermal conductivity was compared.", "properties": {"density": {"bar": "met", "least_change_taken_as_resolved": "10%"}, "Young's modulus": {"bar": "missed, with an error in a change of 20%, against a bar of 13% and 44% for predicting no change", "least_change_taken_as_resolved": "22%"}, "refractive index": {"bar": "missed, with an error in a change of 11%, against a bar of 3.5% and 22% for predicting no change", "least_change_taken_as_resolved": "13%"}, "mean bond length": {"bar": "missed, with an error in a change of 2.7% among films, against a bar of 2% and 22% for predicting no change", "least_change_taken_as_resolved": "4%"}, "mean coordination number": {"bar": "missed, with an error in a change of 13% (15% among films), against a bar of 10% and 69% for predicting no change", "least_change_taken_as_resolved": "17%"}}, "failed": {"Tauc gap, between like materials": "an error in a change of 29%, against a bar of 9% and 24% for predicting no change"}}, "atoms_in_the_cell": {"Ga": 24, "Sb": 40, "Se": 10, "Te": 26}, "density_g_per_cm3": 5.601, "youngs_modulus_gpa": 28.854, "mean_coordination": 3.2, "mean_bond_length_angstrom": 2.726, "formation_energy_ev_per_atom": -0.134, "bulk_modulus_gpa": 21.064, "shear_modulus_gpa": 11.344, "failures": [], "structure_from_the_learned_potential": {"cubic_cell_side_angstrom": 14.522, "positions_angstrom": {"Ga": [[3.296, 1.548, 7.201], [7.835, 3.933, 0.271], [1.457, 5.668, 13.905], [7.564, 7.516, 6.013], [14.294, 11.377, 7.035], [3.106, 8.842, 0.106], [5.206, 8.484, 9.226], [10.426, 2.526, 3.249], [11.869, 1.712, 9.458], [13.836, 8.988, 14.348], [12.745, 13.044, 14.033], [6.424, 4.718, 8.361], [4.064, 13.774, 6.992], [6.719, 9.116, 1.793], [4.409, 5.611, 2.03], [3.969, 5.207, 5.624], [14.368, 12.119, 2.29], [4.796, 13.471, 12.244], [8.861, 7.257, 9.737], [0.04, 4.829, 6.632], [12.417, 5.083, 3.425], [7.817, 1.093, 8.108], [9.167, 3.661, 11.188], [9.667, 6.288, 2.274]], "Sb": [[8.519, 13.212, 11.516], [2.8, 3.407, 11.457], [3.726, 2.239, 14.409], [7.032, 1.273, 5.564], [11.68, 3.1, 7.218], [6.528, 13.037, 6.201], [2.946, 10.134, 12.308], [1.649, 7.897, 11.081], [5.702, 9.574, 11.618], [5.067, 9.908, 3.708], [14.107, 2.314, 5.805], [2.637, 8.345, 8.383], [13.273, 10.465, 10.688], [14.171, 1.347, 10.72], [1.992, 10.69, 5.783], [13.36, 7.65, 11.999], [12.827, 5.375, 8.582], [8.885, 13.205, 8.678], [4.373, 3.131, 9.037], [11.791, 9.398, 1.563], [13.57, 4.906, 13.129], [10.168, 9.474, 13.629], [10.436, 10.853, 6.297], [5.244, 1.326, 2.307], [8.461, 12.616, 2.138], [6.678, 0.878, 12.127], [5.833, 12.653, 3.491], [2.937, 13.099, 4.606], [0.068, 4.134, 10.597], [7.299, 0.219, 0.577], [3.506, 6.043, 12.195], [6.772, 3.693, 12.386], [11.374, 9.429, 8.696], [0.307, 12.506, 9.393], [1.872, 0.005, 14.364], [12.244, 8.909, 5.02], [11.259, 11.79, 12.244], [7.689, 10.833, 14.507], [6.0, 12.087, 10.36], [12.343, 12.93, 6.046]], "Se": [[13.739, 8.937, 7.209], [1.121, 7.609, 0.852], [8.518, 6.197, 0.233], [6.398, 5.285, 6.018], [5.782, 0.929, 9.537], [11.939, 6.439, 1.438], [9.996, 4.776, 4.165], [12.827, 2.751, 3.02], [10.554, 1.731, 11.47], [6.505, 6.486, 9.956]], "Te": [[10.301, 5.977, 11.462], [2.295, 4.098, 1.43], [8.928, 9.779, 10.346], [11.734, 13.627, 8.754], [14.436, 6.244, 4.468], [6.263, 9.51, 7.038], [3.252, 2.794, 4.903], [8.593, 8.347, 3.605], [3.449, 7.062, 3.949], [0.434, 11.49, 14.226], [0.832, 1.022, 8.038], [13.625, 1.004, 13.92], [9.674, 2.112, 0.746], [2.492, 5.511, 7.799], [8.716, 3.522, 8.567], [3.159, 11.885, 8.737], [2.458, 14.322, 11.605], [6.419, 3.922, 2.545], [11.791, 12.497, 1.965], [0.179, 9.874, 3.643], [5.322, 7.361, 0.272], [0.796, 14.319, 3.297], [4.825, 12.906, 0.248], [9.808, 6.951, 7.263], [2.988, 10.637, 2.008], [9.715, 0.649, 4.926]]}}, "structure_relaxed_by_dft": {"cubic_cell_side_angstrom": 14.671, "positions_angstrom": {"Ga": [[3.374, 1.55, 7.299], [7.927, 3.988, 0.217], [1.396, 5.881, 13.938], [7.6, 7.464, 6.011], [14.509, 11.538, 7.074], [3.126, 9.04, 14.646], [5.306, 8.52, 9.163], [10.498, 2.582, 3.406], [12.063, 1.679, 9.674], [13.989, 9.243, 14.665], [12.949, 13.17, 14.203], [6.496, 4.698, 8.412], [4.224, 13.945, 7.159], [6.664, 9.268, 1.954], [4.395, 5.815, 1.949], [4.037, 5.148, 5.605], [14.432, 12.29, 2.365], [4.923, 13.472, 12.393], [8.917, 7.23, 9.713], [0.02, 4.77, 6.649], [12.516, 5.166, 3.5], [7.82, 1.069, 8.271], [9.234, 3.6, 11.266], [9.733, 6.355, 2.273]], "Sb": [[8.616, 13.207, 11.582], [2.794, 3.49, 11.577], [3.729, 2.37, 14.527], [7.069, 1.265, 5.688], [11.832, 3.115, 7.452], [6.596, 13.133, 6.209], [2.872, 10.136, 12.189], [1.656, 7.816, 10.972], [5.673, 9.623, 11.606], [4.959, 10.026, 3.834], [14.088, 2.211, 5.867], [2.759, 8.288, 8.362], [13.343, 10.759, 10.634], [14.43, 1.49, 10.852], [1.953, 10.735, 5.668], [13.154, 8.168, 12.35], [13.008, 5.453, 8.615], [9.026, 13.338, 8.744], [4.416, 3.167, 9.161], [11.838, 9.507, 1.613], [13.583, 5.285, 13.155], [10.585, 9.342, 13.449], [10.565, 10.903, 6.369], [5.18, 1.525, 2.365], [8.421, 12.995, 2.466], [6.817, 0.757, 12.358], [5.643, 12.792, 3.551], [2.881, 13.309, 4.79], [0.038, 4.32, 10.69], [7.385, 0.351, 0.717], [3.53, 6.148, 12.299], [6.86, 3.579, 12.503], [11.516, 9.396, 8.765], [0.582, 12.741, 9.362], [1.929, 0.077, 14.61], [12.423, 8.977, 5.143], [11.456, 11.931, 12.383], [7.786, 11.152, 0.324], [6.05, 12.158, 10.413], [12.485, 12.971, 6.082]], "Se": [[13.996, 9.1, 7.288], [1.172, 7.778, 0.813], [8.634, 6.237, 0.199], [6.467, 5.18, 6.036], [5.823, 0.944, 9.746], [12.04, 6.56, 1.537], [10.078, 4.868, 4.195], [12.913, 2.793, 3.17], [10.728, 1.769, 11.662], [6.557, 6.52, 9.943]], "Te": [[10.287, 5.965, 11.496], [2.274, 4.288, 1.336], [9.132, 9.745, 10.487], [11.861, 13.777, 8.812], [14.592, 6.255, 4.523], [6.474, 9.561, 7.019], [3.208, 2.743, 4.924], [8.58, 8.368, 3.63], [3.527, 7.099, 4.023], [0.469, 11.675, 14.454], [0.876, 0.987, 8.176], [13.922, 0.992, 14.193], [9.742, 2.142, 0.878], [2.57, 5.466, 7.783], [8.783, 3.49, 8.642], [3.342, 11.982, 8.759], [2.591, 14.367, 11.886], [6.401, 4.08, 2.46], [11.838, 12.58, 1.896], [0.093, 9.987, 3.623], [5.387, 7.586, 0.242], [0.811, 14.476, 3.378], [5.308, 12.593, 0.174], [9.853, 6.921, 7.255], [2.971, 10.768, 1.964], [9.821, 0.802, 5.18]]}}, "run_times": ["melt and quench on a learned NEP in LAMMPS, and an anneal on PET-MAD-S 1.6, 6 runs (100 atoms): 710 to 932 s each on 4 vCPUs (AMD EPYC, Intel Xeon).", "r²SCAN+rVV10 relaxation in VASP, 6 runs (100 atoms): 449 to 1,114 s each on 16 vCPUs (AMD EPYC, Intel Xeon).", "r²SCAN response to a field in VASP, 3 runs (100 atoms): 1,401 to 3,327 s each on 16 vCPUs (AMD EPYC, Intel Xeon).", "r²SCAN+rVV10 force constants in VASP, 3 runs (100 atoms): 437 to 841 s each on 16 vCPUs (AMD EPYC, Intel Xeon).", "r²SCAN+rVV10 elastic constants in VASP, 6 runs (100 atoms): 735 to 1,128 s each on 16 vCPUs (AMD EPYC, Intel Xeon).", "HSE06 levels in VASP, 4 runs (100 atoms): 144 to 296 s each on 16 vCPUs (AMD EPYC, Intel Xeon).", "r²SCAN optical spectrum in VASP, 4 runs (100 atoms): 502 to 745 s each on 16 vCPUs (AMD EPYC).", "r²SCAN response to a field in VASP, with no result: 6,559 s on 16 vCPUs (AMD EPYC)."]}